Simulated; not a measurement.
{"formula": "EuAl3(BO3)4", "space_group": "C2", "property": "refractive index and optical absorption", "method": {"name": "r²SCAN by independent particles, moved to HSE06's gap, without excitons, local fields, phonons or spin–orbit coupling", "program": "dft", "known_error": "We have no test on magnets, and in our tests on 54 other crystals with direct gaps over 1.2 eV, it missed the refractive index measured below the gap by 3% on average."}, "notes": ["Spin–orbit coupling, which is left out, splits a partly filled f shell, and may change the gap and this spectrum markedly.", "The onsets share the error of HSE06's gap. We have no test on trivalent europium, whose empty 4f level may set the gap, and in our tests on three chalcogenides of divalent europium, whose gaps start from 4f levels, HSE06 was 1 to 1.5 eV narrower than the measured gap.", "Coordinates of k are in the reciprocal axes of the conventional cell.", "The remaining notes are on the crystal's structure and ground state.", "r²SCAN puts Eu's filled 4f levels too high, which narrows the gap of a compound of divalent Eu or closes it, and its volume can be 5% too small. It also binds trivalent Eu too weakly, by about 0.6 eV for each Eu atom beyond its usual error, in our test against measurement.", "Beside the open 4f shell of trivalent Ce, Eu or Yb, the gap in r²SCAN usually opens at the 4f levels, and was 4 to 8 times too narrow in our tests on five oxides.", "r²SCAN can choose the wrong magnetic order, or give one to a crystal that really has none."], "caution": "Some of these results are doubtful; see the notes after them.", "values": {"refractive_index_at_long_wavelengths": 1.75, "electronic_permittivity": 3.06, "refractive_index_at_589_nm": 1.8, "refractive_index_at_589_nm_by_polarisation": {"at 48° from c": 1.7, "along b": 1.84, "at 24° from a": 1.86}, "birefringence_at_long_wavelengths": 0.11, "birefringence_at_589_nm": 0.156, "abbe_number": 11, "onset_of_direct_absorption_at_1_per_μm_eV": 2.98, "onset_above_band_gap_eV": 0.05, "onset_of_direct_absorption_at_10_per_μm_eV": 3.0, "direct_absorption_at_589_nm_per_μm": 0, "efficiency_of_an_ideal_solar_cell_0.5_μm_thick_by_direct_absorption_percent": 4.8}, "structure": {"cell": {"a": 7.308, "b": 9.226, "c": 5.925, "beta": 114.28}, "sites": [["Eu", "2a", 0, 0, 0], ["Al", "2a", 0, 0.5759, 0], ["Al", "4c", 0.2191, 0.2378, 0.5493], ["B", "2b", 0, 0.519, 0.5], ["B", "2b", 0, 0.9587, 0.5], ["B", "4c", 0.2175, 0.2945, 0.0569], ["O", "2b", 0, 0.1084, 0.5], ["O", "2b", 0, 0.3689, 0.5], ["O", "4c", 0.074, 0.5931, 0.3518], ["O", "4c", 0.1031, 0.8898, 0.3863], ["O", "4c", 0.1703, 0.2135, 0.2174], ["O", "4c", 0.1985, 0.442, 0.0362], ["O", "4c", 0.2, 0.728, 0.0897]], "relaxed_in": "r²SCAN", "starting_structure": "a calculated one from the Materials Project"}, "ground_state": {"method": "r²SCAN", "program": "dft", "energy_above_hull_meV_per_atom": 0, "magnetic_order": "ferromagnetic", "kind_of_order_is_decided_in_this_method": false}, "notes_on_the_results": {"notes": ["Every transition is moved up by 2.50 eV, which makes the least direct gap 2.98 eV, as in HSE06. The band gap in HSE06 is 2.93 eV, and without phonons nothing is absorbed between the two.", "The transition across r²SCAN's least direct gap, at a point near k = (0.65, 0, −0.04), is weak: its Kane energy 2|p|²/m is 0.02 eV, as a mean over polarisations. No transition at that point up to 3.0 eV higher has a mean Kane energy of 1 eV. But absorption is strong just above that gap, so the transition across the least direct gap doesn't describe the edge.", "Up to 10 eV, the mean ε₂, smoothed, has a peak of 1.7 at 3.1 eV.", "Sunlight (AM1.5G) offers 2.3 mA/cm² above the band gap of 2.93 eV, of which a film 500 nm thick on a mirror, with no reflection at its front, absorbs 2.0. With only the radiative loss of a perfect absorber with that gap, a film's efficiency would be 4.8%. That is as uncertain as the absorption near the edge.", "The shift exceeds the gap that it corrects, so the strength of the absorption near the edge is uncertain. Where that absorption is strong, the index is uncertain too, even at long wavelengths. In a magnet one shift for all transitions is crude, and those within an ion's own shell, which colour many such crystals, are missing. Local fields, which are strong in a molecule or a molecular ion, would lower the index most along its bonds, and can halve the birefringence. r²SCAN misplaces the f levels of Eu, so the transitions from or to them are unreliable.", "The remaining notes are on the crystal's structure and ground state.", "The crystal's relaxation began in space group R32 with 20 atoms in the primitive cell, and didn't keep that symmetry.", "Its Eu has a moment of about 6 μB, which marks it as trivalent, or nearly so. The real trivalent ion has no moment in its ground state, since its orbital moment, which is left out here, cancels its spin. r²SCAN also puts its one empty majority-spin 4f level at or just above the Fermi level, which closes any real gap or makes it far too narrow.", "The magnetic order is undecided, since the lowest states are too close to rank with confidence."]}, "run_times": {"this_property": ["HSE06 single point with band energies (20 atoms, 36 k-points, bands at 7 k-points, spin-polarised): 62 s on 16 vCPUs (AMD EPYC).", "r²SCAN single point with independent-particle optics, 2 runs (20 atoms, 245 k-points, spin-polarised): 57 s (1 k-point for the optics, 35 empty bands) and 6.5 min (59 empty bands) on 16 vCPUs (AMD EPYC).", "Together these used 2.2 vCPU-hours."]}}